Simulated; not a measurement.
{"material": "amorphous SiO₂/largely crystalline HfO₂ with an oxide layer of 75% Sm and 25% Zr", "family": "dipole layers between amorphous silica and largely crystalline hafnia", "design": {"dopant": "Zr", "codopant": "Sm", "share": 75}, "added_cations_1e14_per_cm2": {"Sm": 5.44, "Zr": 1.81}, "method": "Learned potentials made this structure. NEP89 quenched the two films, and PET-MAD relaxed them, and then, with every mass set to 25 u, melted the middle of the stack at 5000 K, held it at 3200 K for 4.5 ps, cooled it to 1400 K in 9 ps and then to 100 K, and relaxed it. r²SCAN in our DFT code at 500 eV (PAW, Γ point, dipole correction) then relaxed it for up to 12 steps, towards 0.12 eV/Å. Atoms tagged 0 stayed where the potentials put them, and those tagged 2 moved as one body. The undoped stacks' and crystalline oxides' values were calculated beforehand in our DFT code, with the same PAW files. A threshold shift is the vacuum step of a blank, which is the same stack with a layer of HfO₂, less this stack's. The learned potential is poor for open 4f shells, so it melted Y in place of Sm, and only the DFT relaxation tells the two apart. There Sm is trivalent, with its 4f electrons held in the core, so their levels are left out of the gap.", "check_against_measurements": "This method missed its check: for six elements, differences between mean shifts were 0.32 V off, where 0.25 was allowed and predicting no change gives 0.44. That supports a large change's direction, and not its size. The other quantities are unchecked. No measured shift was compared for Sm. No measured shift was compared for Zr.", "limits": "There is no silicon channel, gate metal or fixed charge, and the layer was put at the interface by hand. The potentials have no explicit long-range electrostatics. PET-MAD's energies favour large dipoles more than r²SCAN's do, so it probably exaggerates differences between layers. The slab's free faces can set its gap. The melt's height is fixed by an assumed volume for each oxide, which the added thickness mostly repeats.", "note": "This is one small glass. Its step scatters from glass to glass by 0.6 to 1.2 V, depending on the layer, so only the mean of many is a prediction. A state's shares are as our DFT code divides it among the atoms, and another division would give other shares.", "caution": "Some of these results are doubtful; see the notes after them.", "zero_of_the_shifts": "The blank only adds HfO₂ to HfO₂, which should shift nothing, yet its vacuum step lies 0.26 ± 0.05 V from that of the stack with no layer, for an unknown cause. So the zero of these shifts is unsure by about that much, and those from the blank were mostly more negative than the measured ones.", "threshold_shift_of_all_cells_V": {"mean": -0.406, "standard_error": 0.067, "cells": 128, "mean_from_the_stack_with_no_layer": -0.142}, "r2SCAN": {"vacuum_step_hafnia_less_silica_eV": -1.286, "slab_gap_eV": 4.475, "highest_filled_state_shares": {"O": 0.96, "Si": 0.0, "Hf": 0.04, "Zr": 0.0, "Sm": 0.0}, "lowest_empty_state_shares": {"O": 0.41, "Si": 0.0, "Hf": 0.59, "Zr": 0.0, "Sm": 0.0}, "threshold_shift_V": -0.08, "largest_force_left_eV_per_angstrom": 0.09, "dopants": {"Sm": {"effective_coordination_number": 5.56, "oxygen_bond_angstrom": 2.354, "share_of_its_oxygens_on_Si": 0.56, "share_of_its_oxygens_on_Hf": 0.44}, "Zr": {"effective_coordination_number": 6.06, "oxygen_bond_angstrom": 2.137, "share_of_its_oxygens_on_Si": 0.25, "share_of_its_oxygens_on_Hf": 0.67}}, "Si_O_Si_bridges": 41, "oxygens_on_one_Si": 14, "O_O_bonds": 0}, "structure_from_the_learned_potentials": {"cell_angstrom": [10.5, 10.5, 29.0], "elements": "O O O O O Si Si O Si Si Si Si O O O O O O Si O O O Si O Si Si O Si Si O O O O O O Si O O O O Si O O O O Si Si Si O O O Si Si Si O O O O O O O Si O O O Si O O Si Si O O Hf O O O Hf Hf O O O O Hf O O Hf O O Hf O Hf O O O Hf O O O O O Hf Hf O O O O O O O Hf O O O O O O O Hf Hf Hf Hf O O O O O Hf O O Hf Hf O O Hf Hf O O Hf Hf O Hf Hf O O O Zr O O Sm O Sm O O Sm Sm O O O O O Sm O O Sm Zr", "tags": "000111011101001011000011101100111010001100010100101011000010011110001111122112112121112111222211122221122222211211121122211122222212112112111221111111111111111111111", "positions_angstrom": [[0.65, 7.372, 8.684], [7.923, 1.244, 8.913], [8.606, 9.774, 5.9], [6.394, 5.115, 15.988], [0.019, 9.172, 13.138], [7.851, 6.697, 10.074], [7.054, 9.508, 6.343], [6.792, 6.751, 11.286], [8.022, 2.839, 9.308], [5.093, 4.347, 15.243], [3.577, 5.791, 7.275], [3.965, 8.369, 12.875], [9.646, 9.429, 8.208], [1.666, 3.479, 5.348], [8.894, 7.948, 10.193], [0.365, 2.667, 7.446], [10.046, 4.292, 12.353], [2.966, 4.896, 11.252], [6.63, 6.561, 7.078], [2.725, 1.775, 6.97], [2.504, 6.864, 6.676], [7.392, 6.573, 8.523], [1.998, 1.368, 10.322], [0.753, 4.854, 9.977], [6.884, 1.072, 13.651], [6.426, 0.661, 8.65], [5.731, 0.424, 10.064], [9.945, 4.358, 10.709], [10.016, 9.482, 6.64], [9.395, 3.806, 5.576], [9.447, 2.947, 10.14], [8.735, 5.387, 10.494], [4.896, 9.133, 11.749], [0.58, 0.2, 6.457], [5.53, 0.977, 12.697], [1.262, 1.297, 7.46], [8.175, 3.65, 7.888], [7.003, 2.709, 5.649], [6.882, 3.378, 10.306], [5.454, 4.058, 13.722], [0.353, 3.848, 6.3], [1.536, 0.612, 8.888], [5.041, 6.431, 7.367], [0.881, 1.364, 11.479], [3.737, 4.37, 6.529], [2.444, 5.881, 12.398], [5.783, 1.675, 5.958], [3.136, 2.977, 5.964], [10.416, 5.249, 15.025], [4.432, 2.27, 5.231], [3.364, 0.735, 10.986], [7.929, 3.869, 6.302], [2.314, 4.46, 9.845], [1.08, 8.545, 12.071], [6.676, 9.743, 7.916], [6.801, 7.912, 6.173], [5.627, 1.62, 7.593], [6.175, 0.134, 5.517], [1.871, 4.876, 13.588], [0.434, 5.36, 6.916], [0.163, 8.031, 6.223], [10.214, 8.486, 9.402], [0.655, 9.072, 10.601], [8.45, 9.287, 18.122], [2.513, 9.062, 12.663], [0.928, 6.899, 7.129], [2.892, 5.455, 8.707], [7.207, 5.324, 6.191], [4.848, 0.254, 11.386], [0.339, 4.257, 13.773], [2.448, 2.862, 9.741], [1.21, 6.904, 12.04], [2.865, 10.108, 17.07], [1.491, 0.217, 21.756], [10.235, 8.322, 23.766], [7.203, 4.193, 18.782], [4.372, 8.068, 19.15], [3.238, 1.634, 22.239], [1.038, 9.18, 17.302], [2.952, 9.55, 19.28], [6.74, 0.264, 23.711], [8.238, 1.412, 17.722], [10.236, 6.882, 22.242], [3.853, 5.417, 15.498], [7.708, 10.113, 13.54], [8.647, 5.377, 19.577], [4.987, 7.997, 21.952], [4.095, 8.542, 17.191], [1.377, 0.302, 19.699], [4.316, 0.892, 17.661], [4.988, 9.47, 23.341], [8.499, 5.468, 21.756], [3.238, 0.265, 23.712], [8.484, 7.994, 21.954], [3.326, 2.769, 17.839], [3.163, 1.548, 20.126], [5.764, 9.424, 19.384], [6.734, 8.323, 23.769], [4.987, 2.748, 21.949], [6.739, 5.513, 23.711], [4.988, 4.22, 23.34], [1.458, 5.426, 19.58], [4.859, 3.136, 16.311], [10.24, 5.514, 23.716], [3.238, 5.515, 23.714], [3.238, 8.324, 23.767], [8.499, 0.217, 21.756], [1.49, 5.467, 21.757], [10.24, 0.262, 23.714], [10.078, 8.011, 18.19], [10.355, 9.48, 19.672], [8.488, 2.746, 21.954], [3.16, 6.787, 20.174], [10.349, 4.283, 19.363], [1.274, 6.365, 17.751], [1.487, 7.995, 21.956], [7.178, 7.823, 15.518], [1.822, 5.662, 15.953], [3.236, 6.885, 22.241], [6.735, 6.884, 22.242], [1.488, 9.47, 23.342], [6.751, 6.322, 20.194], [8.604, 3.772, 16.373], [3.123, 4.309, 19.168], [4.992, 0.221, 21.756], [10.24, 3.073, 23.763], [8.488, 9.469, 23.341], [6.736, 3.074, 23.765], [1.491, 2.745, 21.952], [1.49, 4.219, 23.341], [8.601, 0.285, 19.536], [3.24, 3.073, 23.766], [10.177, 1.464, 20.068], [5.315, 4.921, 19.576], [6.737, 1.636, 22.24], [1.685, 1.32, 17.875], [6.884, 1.31, 20.146], [8.491, 4.219, 23.341], [5.021, 0.76, 19.604], [10.262, 6.807, 20.02], [6.974, 2.943, 17.174], [10.239, 1.632, 22.24], [4.989, 5.47, 21.755], [4.993, 6.304, 18.208], [2.273, 10.344, 15.255], [0.739, 9.018, 15.173], [1.866, 3.675, 16.644], [7.915, 2.181, 13.011], [5.183, 7.139, 16.054], [8.744, 6.391, 17.85], [10.413, 2.36, 16.516], [0.253, 2.744, 14.303], [3.75, 6.767, 12.69], [8.019, 9.978, 16.073], [7.042, 7.975, 13.193], [1.938, 7.425, 15.063], [5.199, 2.91, 18.833], [6.777, 1.27, 15.28], [9.908, 0.376, 15.354], [4.968, 8.375, 14.14], [7.065, 4.308, 12.294], [7.932, 5.966, 13.751], [9.694, 7.896, 15.996], [9.931, 1.023, 13.07], [8.427, 6.009, 15.721]]}, "structure_after_r2SCAN": {"cell_angstrom": [10.5, 10.5, 29.0], "elements": "O O O O O Si Si O Si Si Si Si O O O O O O Si O O O Si O Si Si O Si Si O O O O O O Si O O O O Si O O O O Si Si Si O O O Si Si Si O O O O O O O Si O O O Si O O Si Si O O Hf O O O Hf Hf O O O O Hf O O Hf O O Hf O Hf O O O Hf O O O O O Hf Hf O O O O O O O Hf O O O O O O O Hf Hf Hf Hf O O O O O Hf O O Hf Hf O O Hf Hf O O Hf Hf O Hf Hf O O O Zr O O Sm O Sm O O Sm Sm O O O O O Sm O O Sm Zr", "tags": "000111011101001011000011101100111010001100010100101011000010011110001111122112112121112111222211122221122222211211121122211122222212112112111221111111111111111111111", "positions_angstrom": [[0.65, 7.372, 8.684], [7.923, 1.244, 8.913], [8.606, 9.774, 5.9], [6.211, 5.066, 15.802], [-0.081, 9.189, 13.07], [7.842, 6.721, 10.047], [7.054, 9.508, 6.343], [6.712, 6.778, 11.175], [7.968, 2.843, 9.285], [4.859, 4.363, 15.081], [3.577, 5.791, 7.275], [3.89, 8.492, 12.798], [9.646, 9.429, 8.208], [1.666, 3.479, 5.348], [8.888, 7.964, 10.2], [0.365, 2.667, 7.446], [10.031, 4.338, 12.303], [2.917, 4.959, 11.237], [6.63, 6.561, 7.078], [2.725, 1.775, 6.97], [2.504, 6.864, 6.676], [7.392, 6.573, 8.523], [1.997, 1.422, 10.276], [0.714, 4.814, 9.919], [6.766, 1.247, 13.565], [6.426, 0.661, 8.65], [5.748, 0.451, 10.062], [9.902, 4.369, 10.679], [10.016, 9.482, 6.64], [9.395, 3.806, 5.576], [9.347, 2.954, 10.181], [8.708, 5.41, 10.453], [4.839, 9.181, 11.642], [0.58, 0.2, 6.457], [5.411, 1.07, 12.644], [1.262, 1.297, 7.46], [8.175, 3.65, 7.888], [7.003, 2.709, 5.649], [6.754, 3.381, 10.165], [5.158, 4.112, 13.547], [0.353, 3.848, 6.3], [1.536, 0.612, 8.888], [5.041, 6.431, 7.367], [0.883, 1.481, 11.412], [3.737, 4.37, 6.529], [2.405, 5.962, 12.37], [5.783, 1.675, 5.958], [3.136, 2.977, 5.964], [10.313, 5.371, 14.925], [4.432, 2.27, 5.231], [3.339, 0.765, 10.913], [7.929, 3.869, 6.302], [2.292, 4.478, 9.833], [1.015, 8.6, 12.027], [6.676, 9.743, 7.916], [6.801, 7.912, 6.173], [5.627, 1.62, 7.593], [6.175, 0.134, 5.517], [1.805, 4.97, 13.55], [0.434, 5.36, 6.916], [0.163, 8.031, 6.223], [10.209, 8.49, 9.391], [0.626, 9.135, 10.557], [8.378, 9.391, 18.014], [2.441, 9.16, 12.567], [0.928, 6.899, 7.129], [2.892, 5.455, 8.707], [7.207, 5.324, 6.191], [4.803, 0.308, 11.334], [0.279, 4.342, 13.725], [2.484, 2.895, 9.691], [1.169, 6.966, 11.98], [2.844, 10.228, 16.889], [1.38, 0.368, 21.521], [10.125, 8.474, 23.531], [7.087, 4.325, 18.614], [4.4, 8.179, 19.034], [3.128, 1.785, 22.004], [1.019, 9.321, 17.241], [3.04, 9.743, 19.197], [6.629, 0.415, 23.476], [8.085, 1.546, 17.554], [10.126, 7.034, 22.008], [3.664, 5.453, 15.368], [7.631, 10.319, 13.452], [8.54, 5.479, 19.366], [4.876, 8.148, 21.717], [4.073, 8.688, 17.101], [1.292, 0.325, 19.472], [4.28, 1.007, 17.456], [4.877, 9.621, 23.106], [8.388, 5.62, 21.522], [3.127, 0.416, 23.477], [8.374, 8.146, 21.72], [3.195, 2.87, 17.755], [3.06, 1.739, 19.877], [5.796, 9.567, 19.186], [6.623, 8.474, 23.534], [4.876, 2.899, 21.714], [6.628, 5.664, 23.476], [4.877, 4.371, 23.105], [1.368, 5.54, 19.378], [4.61, 3.166, 16.134], [10.13, 5.665, 23.481], [3.127, 5.666, 23.479], [3.128, 8.476, 23.532], [8.388, 0.368, 21.522], [1.379, 5.618, 21.522], [10.129, 0.414, 23.479], [10.004, 8.121, 18.052], [10.263, 9.562, 19.556], [8.377, 2.897, 21.719], [3.033, 6.965, 19.953], [10.247, 4.404, 19.086], [1.165, 6.555, 17.619], [1.376, 8.146, 21.721], [7.096, 7.851, 15.369], [1.681, 5.796, 15.846], [3.125, 7.036, 22.006], [6.624, 7.035, 22.008], [1.377, 9.621, 23.107], [6.622, 6.517, 19.962], [8.437, 3.945, 16.247], [3.065, 4.452, 19.061], [4.882, 0.372, 21.521], [10.129, 3.224, 23.528], [8.377, 9.62, 23.106], [6.625, 3.225, 23.53], [1.38, 2.897, 21.717], [1.379, 4.37, 23.106], [8.474, 0.42, 19.358], [3.129, 3.224, 23.531], [10.098, 1.57, 19.802], [5.215, 5.028, 19.396], [6.626, 1.787, 22.006], [1.64, 1.392, 17.694], [6.771, 1.471, 19.941], [8.38, 4.37, 23.106], [4.919, 0.846, 19.396], [10.156, 6.905, 19.835], [6.757, 3.062, 16.974], [10.128, 1.783, 22.005], [4.878, 5.621, 21.52], [4.867, 6.393, 18.036], [2.224, 10.434, 15.092], [0.651, 9.155, 15.099], [1.725, 3.867, 16.66], [7.772, 2.353, 12.912], [5.008, 7.207, 15.855], [8.633, 6.524, 17.68], [10.261, 2.51, 16.56], [0.201, 2.852, 14.289], [3.702, 6.874, 12.676], [7.878, 10.085, 15.965], [7.02, 8.11, 13.041], [1.905, 7.566, 14.988], [5.124, 3.038, 18.605], [6.64, 1.503, 15.175], [9.847, 0.458, 15.276], [4.884, 8.626, 14.046], [6.862, 4.407, 12.164], [7.861, 6.029, 13.629], [9.623, 8.034, 15.891], [9.831, 1.162, 12.965], [8.312, 6.05, 15.597]]}, "notes_on_the_results": {"known_limit": "Where our DFT code holds a lanthanide's 4f shell in the core, it uses pslibrary's PAW files with an added f projector. That projector was set by agreement with VASP, so a repeat in VASP isn't wholly independent. "}, "run_times": ["melt and quench of 2 cells with the learned potential PET-MAD, 64 runs (165 atoms): 2,221 to 6,675 s each on 4 vCPUs (AMD EPYC, Intel Xeon).", "r²SCAN relaxation in our DFT code, 128 runs (165 atoms): 161 to 1,222 s each on 16 vCPUs (AMD EPYC, Intel Xeon).", "HSE06 single point in our DFT code, 4 runs (165 atoms): 526 to 1,057 s each on 16 vCPUs (AMD EPYC, Intel Xeon)."]}